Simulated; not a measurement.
{"formula": "SrZn11", "space_group": "I4_1/amd", "property": "pair of antisites", "of": {"defect": "Sr and Zn on each other's sites", "ends_as": "another defect, in which an exchanged atom lies far from the site that it was given", "charge": 0}, "method": {"name": "r²SCAN supercell, relaxed in a fixed cell", "program": "dft", "known_error": "It wasn't checked against measurement; in our tests larger cells changed it by up to 0.52 eV, and may change it by more where the two atoms aren't neighbours or leave their sites."}, "notes": ["Two nearby atoms of unlike elements, from among Sr and Zn, were exchanged in a supercell of 72 atoms that repeats every 10.6 Å, and all atoms were relaxed in the fixed cell.", "An element's sites are numbered in the order in which the structure lists them."], "caution": "Some of these results are doubtful; see the notes after them.", "values": {"energy_to_exchange_two_nearby_atoms_eV": 3.59}, "structure": {"origin_choice": 2, "cell": {"a": 10.594, "c": 6.801}, "sites": [["Sr", "4a", 0, 0.75, 0.125], ["Zn", "4b", 0, 0.25, 0.375], ["Zn", "8d", 0, 0, 0.5], ["Zn", "32i", 0.1231, 0.0431, 0.1817]], "relaxed_in": "r²SCAN", "starting_structure": "a measured one from the Crystallography Open Database"}, "ground_state": {"method": "r²SCAN", "program": "dft", "energy_above_hull_meV_per_atom": 16, "magnetic_order": "none"}, "notes_on_the_results": {"notes": ["The cheapest pair that stays exchanged is Sr–Zn2 (5.01 Å), whose exchange takes 3.59 eV.", "The exchanged Zn ends 1.5 Å and the exchanged Sr ends 2.0 Å from the site that it was given, so the energy is that of what the swap turns into, and not of a plain pair of antisites. The distances that shorten by 0.4 Å or more, to under 3.6 Å, are 2 Zn–Zn from 3.29 to 2.40 Å, 2 Zn–Zn from 4.28 to 2.41 Å, 2 Sr–Zn from 4.84 to 3.24 Å, 1 Zn–Zn from 3.68 to 2.50 Å, 4 Zn–Zn from 3.34 to 2.56 Å, 2 Zn–Zn from 4.38 to 2.52 Å and 12 more, which may include new bonds. In all, 3 Zn and 1 Sr move by 1.5 to 3.0 Å.", "One Zn lies 6.5 Å away, about as far as the supercell reaches, yet its bond to one Zn, which is 6.0 Å from the defect, goes from 2.78 to 2.62 Å. So the distortion may be that of the defect and its copies together, and a lone one's may differ. A learned potential (PET-OMat) gave DFT its first guesses, and found no other low minimum by pushing the atoms around this pair, leaving aside any in which it goes back. Also relaxed: Sr–Zn3 (5.92 Å), 0.83 eV higher; Sr–Zn2 (3.68 Å), 0.94 eV higher; Sr–Zn3 (5.36 Å), 0.94 eV higher; Sr–Zn1 (5.56 Å), 0.99 eV higher. Part of that comparison is only on the relaxation's coarser k-points. Sr–Zn3 (3.39 Å), Sr–Zn3 (3.29 Å) and Sr–Zn1 (3.40 Å) don't count, since on relaxing one of the two atoms goes back to its own site. Further pairs were relaxed only with that potential, which puts Sr–Zn3 (5.23 Å) and Sr–Zn3 (5.46 Å) higher, though it can misrank them."]}, "run_times": {"this_property": ["The learned potential PET-OMat, relaxations of a supercell with an antisite pair, 2 runs (72 atoms): 50 s (4 defect positions) and 74 s (6 defect positions) on 16 vCPUs (Intel Xeon).", "r²SCAN relaxation in a fixed cell, 10 runs (72 atoms, 16 k-points): from 27 s (4 steps) to 4.8 min (17 steps) on 16 vCPUs, summing to 21 min.", "r²SCAN single point (24 atoms, 441 k-points): 91 s on 16 vCPUs (AMD EPYC).", "r²SCAN single point (24 atoms, 48 k-points): 14 s on 4 vCPUs (AMD EPYC 9R45).", "r²SCAN single point, 2 runs (72 atoms, 147 k-points): 2.1 to 6.6 min each on 16 vCPUs.", "Together these used 8.9 vCPU-hours.", "Its runs, timed or not, include those on the perfect crystal."]}}